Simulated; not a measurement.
{"material": "amorphous Si₀.₈Hf₀.₂O₁.₂₂N₀.₅₂ on GaN", "family": "amorphous insulators on GaN and silicon carbide", "design": {"channel": "GaN", "host": "Si", "guest": "Hf", "share": 0.2, "nitrogen": 0.3}, "what": "one periodic stack of amorphous Si₀.₈Hf₀.₂O₁.₂₂N₀.₅₂ and GaN(0001), with two interfaces", "formula": "Ga120Hf9H18N146O60Si36", "method": "Quenched from the melt with the learned potential PET-MAD, and partly relaxed in r²SCAN with the channel's inner planes held. The barriers use this stack's line-up, HSE06 edges for the channel, and dielectric-dependent PBE0 edges for the vibrating glass. The channel is two mirrored halves, whose backs are capped with hydrogen and face each other across a gap.", "check_against_measurements": {"summary": "Barriers for holes were compared with 18 photoemission values from three groups, mostly of simple oxides on GaN. A change of insulator within one group's values was 0.63 eV off, against 1.03 eV for predicting no change, but among the metal oxides alone it was hardly better than predicting no change. Barriers for electrons failed the same check (1.6 eV off, no better than no change), and oxynitrides, the interface's own dipole and the other properties are unchecked.", "properties": {"barrier for holes": {"bar": "missed, with an error in a change of 0.63 eV, where 0.5 was allowed and predicting no change gives 1.03", "least_change_taken_as_resolved": "0.65 eV"}}, "failed": {"barrier for electrons": "an error in a change of 1.63 eV, against a bar of 0.50 and 1.60 for predicting no change"}}, "known_limit": "Against 12 measured cases on GaN and SiC, ten of this method's conduction edges were within about 0.8 eV, as often high as low. MgO's was about 3 eV too low, and that of an oxide of Al and Ti 1.5 eV too high. So a change in the barrier for electrons between insulators was no better than predicting none.", "caveats": ["By our own rule, a cell is partly crystallised if its cations' strongest Bragg peak is over half a perfect crystal's. Glassy ones have 0.15 to 0.4 of it, and some lie between.", "The hybrid's gaps of these glasses can miss those of real films by about 2 eV either way. Silica's is 9.9 eV against a measured 8.9 (Afanas'ev and Stesmans, 2000), and MgO's barriers on GaN are 2.3 eV for holes and 0.1 for electrons, against a measured 1.2 and 2.8 (Supardan and colleagues, 2019)."], "against_photoemission": "This very pair wasn't compared. In the check's SiO₂ on GaN, the barrier for holes is within 0.1 eV of the median of 2 series of measurements (whose values span 1.2 eV). Nitrogen moves the valence edge, and this design may miss by another amount.", "quench_ps": 13.8, "partly_crystallised": false, "strongest_bragg_peak_of_the_cations": 0.221, "barriers_ev": {"electrons": 2.709, "holes": 0.516}, "r2scan_gap_at_one_k_point_ev": 1.627, "largest_force_left_ev_angstrom": 0.091, "structure_from_learned_potential": {"lattice_angstrom": [[9.567, 5.524, 0.0], [-9.567, 5.524, 0.0], [0.0, 0.0, 46.674]], "sites_fractional": [["Ga", 0.0006, 0.4977, 0.602], ["Ga", 0.1739, 0.8333, 0.6002], ["Ga", 0.0018, 0.9967, 0.5989], ["Ga", 0.1711, 0.3397, 0.5967], ["Ga", 0.3402, 0.6751, 0.6048], ["Ga", 0.339, 0.1756, 0.604], ["Ga", 0.5037, 0.5079, 0.605], ["Ga", 0.6681, 0.8415, 0.6049], ["Ga", 0.4983, 0.0163, 0.5999], ["Ga", 0.6719, 0.3417, 0.6012], ["Ga", 0.8364, 0.6665, 0.6005], ["Ga", 0.837, 0.1669, 0.5964], ["N", 0.1695, 0.663, 0.5883], ["N", 0.327, 0.0033, 0.5857], ["N", 0.1667, 0.1667, 0.5882], ["N", 0.3397, 0.5091, 0.5875], ["N", 0.5045, 0.8454, 0.5889], ["N", 0.5038, 0.3428, 0.5876], ["N", 0.6714, 0.6736, 0.5901], ["N", 0.8345, 0.9958, 0.5869], ["N", 0.6736, 0.1746, 0.5867], ["N", 0.8395, 0.5052, 0.5869], ["N", 0.0026, 0.8313, 0.5873], ["N", 0.0031, 0.3363, 0.5854], ["Ga", 0.1677, 0.6655, 0.5462], ["Ga", 0.3323, 0.0007, 0.545], ["Ga", 0.1679, 0.1662, 0.5455], ["Ga", 0.3361, 0.5031, 0.5458], ["Ga", 0.5004, 0.8347, 0.5466], ["Ga", 0.5, 0.3348, 0.5463], ["Ga", 0.6664, 0.667, 0.5468], ["Ga", 0.8324, 0.9976, 0.545], ["Ga", 0.6666, 0.1678, 0.545], ["Ga", 0.8341, 0.5002, 0.5453], ["Ga", 0.0006, 0.8323, 0.5452], ["Ga", 0.0007, 0.3348, 0.5442], ["N", 0.0, 0.5, 0.5318], ["N", 0.1667, 0.8333, 0.5318], ["N", 0.0, 0.0, 0.5318], ["N", 0.1667, 0.3333, 0.5318], ["N", 0.3333, 0.6667, 0.5318], ["N", 0.3333, 0.1667, 0.5318], ["N", 0.5, 0.5, 0.5318], ["N", 0.6667, 0.8333, 0.5318], ["N", 0.5, 0.0, 0.5318], ["N", 0.6667, 0.3333, 0.5318], ["N", 0.8333, 0.6667, 0.5318], ["N", 0.8333, 0.1667, 0.5318], ["Ga", 0.0, 0.5, 0.4898], ["Ga", 0.1667, 0.8333, 0.4898], ["Ga", 0.0, 0.0, 0.4898], ["Ga", 0.1667, 0.3333, 0.4898], ["Ga", 0.3333, 0.6667, 0.4898], ["Ga", 0.3333, 0.1667, 0.4898], ["Ga", 0.5, 0.5, 0.4898], ["Ga", 0.6667, 0.8333, 0.4898], ["Ga", 0.5, 0.0, 0.4898], ["Ga", 0.6667, 0.3333, 0.4898], ["Ga", 0.8333, 0.6667, 0.4898], ["Ga", 0.8333, 0.1667, 0.4898], ["N", 0.1667, 0.6667, 0.4761], ["N", 0.3333, 1.0, 0.4761], ["N", 0.1667, 0.1667, 0.4761], ["N", 0.3333, 0.5, 0.4761], ["N", 0.5, 0.8333, 0.4761], ["N", 0.5, 0.3333, 0.4761], ["N", 0.6667, 0.6667, 0.4761], ["N", 0.8333, 1.0, 0.4761], ["N", 0.6667, 0.1667, 0.4761], ["N", 0.8333, 0.5, 0.4761], ["N", 0.0, 0.8333, 0.4761], ["N", 1.0, 0.3333, 0.4761], ["Ga", 0.1667, 0.6667, 0.4342], ["Ga", 0.3333, 1.0, 0.4342], ["Ga", 0.1667, 0.1667, 0.4342], ["Ga", 0.3333, 0.5, 0.4342], ["Ga", 0.5, 0.8333, 0.4342], ["Ga", 0.5, 0.3333, 0.4342], ["Ga", 0.6667, 0.6667, 0.4342], ["Ga", 0.8333, 1.0, 0.4342], ["Ga", 0.6667, 0.1667, 0.4342], ["Ga", 0.8333, 0.5, 0.4342], ["Ga", 0.0, 0.8333, 0.4342], ["Ga", 1.0, 0.3333, 0.4342], ["N", 0.0, 0.5, 0.4205], ["N", 0.1667, 0.8333, 0.4205], ["N", 0.0, 0.0, 0.4205], ["N", 0.1667, 0.3333, 0.4205], ["N", 0.3333, 0.6667, 0.4205], ["N", 0.3333, 0.1667, 0.4205], ["N", 0.5, 0.5, 0.4205], ["N", 0.6667, 0.8333, 0.4205], ["N", 0.5, 0.0, 0.4205], ["N", 0.6667, 0.3333, 0.4205], ["N", 0.8333, 0.6667, 0.4205], ["N", 0.8333, 0.1667, 0.4205], ["Ga", 0.0, 0.5, 0.3786], ["Ga", 0.1667, 0.8333, 0.3786], ["Ga", 0.0, 0.0, 0.3786], ["Ga", 0.1667, 0.3333, 0.3786], ["Ga", 0.3333, 0.6667, 0.3786], ["Ga", 0.3333, 0.1667, 0.3786], ["Ga", 0.5, 0.5, 0.3786], ["Ga", 0.6667, 0.8333, 0.3786], ["Ga", 0.5, 0.0, 0.3786], ["Ga", 0.6667, 0.3333, 0.3786], ["Ga", 0.8333, 0.6667, 0.3786], ["Ga", 0.8333, 0.1667, 0.3786], ["N", 0.1667, 0.6667, 0.3648], ["N", 0.3333, 1.0, 0.3648], ["N", 0.1667, 0.1667, 0.3648], ["N", 0.3333, 0.5, 0.3648], ["N", 0.5, 0.8333, 0.3648], ["N", 0.5, 0.3333, 0.3648], ["N", 0.6667, 0.6667, 0.3648], ["N", 0.8333, 1.0, 0.3648], ["N", 0.6667, 0.1667, 0.3648], ["N", 0.8333, 0.5, 0.3648], ["N", 0.0, 0.8333, 0.3648], ["N", 1.0, 0.3333, 0.3648], ["H", 0.3333, 1.0, 0.343], ["H", 0.1667, 0.1667, 0.343], ["H", 0.3333, 0.5, 0.343], ["H", 0.5, 0.8333, 0.343], ["H", 0.6667, 0.6667, 0.343], ["H", 0.6667, 0.1667, 0.343], ["H", 0.8333, 0.5, 0.343], ["H", 0.0, 0.8333, 0.343], ["H", 1.0, 0.3333, 0.343], ["Ga", 0.9938, 0.5001, 0.0018], ["Ga", 0.164, 0.8288, 0.0002], ["Ga", 0.0007, 0.0022, 0.0001], ["Ga", 0.1638, 0.3348, 0.9987], ["Ga", 0.3302, 0.6644, 0.9989], ["Ga", 0.332, 0.1693, 0.0007], ["Ga", 0.4971, 0.5008, 0.9961], ["Ga", 0.664, 0.8323, 0.0079], ["Ga", 0.4927, 0.9975, 0.9997], ["Ga", 0.6653, 0.3294, 0.9966], ["Ga", 0.8232, 0.6552, 0.0017], ["Ga", 0.8287, 0.1651, 0.0025], ["N", 0.1665, 0.6654, 0.014], ["N", 0.3255, 0.997, 0.0143], ["N", 0.1657, 0.1689, 0.014], ["N", 0.3312, 0.5, 0.0126], ["N", 0.4956, 0.8315, 0.0133], ["N", 0.5024, 0.3381, 0.0123], ["N", 0.6597, 0.6648, 0.015], ["N", 0.832, 0.9989, 0.0147], ["N", 0.6605, 0.1603, 0.0143], ["N", 0.8243, 0.4909, 0.0155], ["N", 0.9949, 0.8289, 0.0114], ["N", 0.9962, 0.333, 0.014], ["Ga", 0.1669, 0.6665, 0.0558], ["Ga", 0.3322, 1.0, 0.0558], ["Ga", 0.1677, 0.1679, 0.0556], ["Ga", 0.3337, 0.4998, 0.0547], ["Ga", 0.4974, 0.8333, 0.0563], ["Ga", 0.5019, 0.3351, 0.0544], ["Ga", 0.6649, 0.664, 0.0566], ["Ga", 0.8348, 0.0014, 0.0569], ["Ga", 0.6655, 0.1667, 0.0557], ["Ga", 0.8313, 0.4972, 0.0562], ["Ga", 0.9997, 0.8328, 0.0551], ["Ga", 0.0006, 0.334, 0.0558], ["N", 0.0, 0.5, 0.0694], ["N", 0.1667, 0.8333, 0.0694], ["N", 0.0, 0.0, 0.0694], ["N", 0.1667, 0.3333, 0.0694], ["N", 0.3333, 0.6667, 0.0694], ["N", 0.3333, 0.1667, 0.0694], ["N", 0.5, 0.5, 0.0694], ["N", 0.6667, 0.8333, 0.0694], ["N", 0.5, 0.0, 0.0694], ["N", 0.6667, 0.3333, 0.0694], ["N", 0.8333, 0.6667, 0.0694], ["N", 0.8333, 0.1667, 0.0694], ["Ga", 0.0, 0.5, 0.1113], ["Ga", 0.1667, 0.8333, 0.1113], ["Ga", 0.0, 0.0, 0.1113], ["Ga", 0.1667, 0.3333, 0.1113], ["Ga", 0.3333, 0.6667, 0.1113], ["Ga", 0.3333, 0.1667, 0.1113], ["Ga", 0.5, 0.5, 0.1113], ["Ga", 0.6667, 0.8333, 0.1113], ["Ga", 0.5, 0.0, 0.1113], ["Ga", 0.6667, 0.3333, 0.1113], ["Ga", 0.8333, 0.6667, 0.1113], ["Ga", 0.8333, 0.1667, 0.1113], ["N", 0.1667, 0.6667, 0.125], ["N", 0.3333, 1.0, 0.125], ["N", 0.1667, 0.1667, 0.125], ["N", 0.3333, 0.5, 0.125], ["N", 0.5, 0.8333, 0.125], ["N", 0.5, 0.3333, 0.125], ["N", 0.6667, 0.6667, 0.125], ["N", 0.8333, 1.0, 0.125], ["N", 0.6667, 0.1667, 0.125], ["N", 0.8333, 0.5, 0.125], ["N", 0.0, 0.8333, 0.125], ["N", 1.0, 0.3333, 0.125], ["Ga", 0.1667, 0.6667, 0.1669], ["Ga", 0.3333, 1.0, 0.1669], ["Ga", 0.1667, 0.1667, 0.1669], ["Ga", 0.3333, 0.5, 0.1669], ["Ga", 0.5, 0.8333, 0.1669], ["Ga", 0.5, 0.3333, 0.1669], ["Ga", 0.6667, 0.6667, 0.1669], ["Ga", 0.8333, 1.0, 0.1669], ["Ga", 0.6667, 0.1667, 0.1669], ["Ga", 0.8333, 0.5, 0.1669], ["Ga", 0.0, 0.8333, 0.1669], ["Ga", 1.0, 0.3333, 0.1669], ["N", 0.0, 0.5, 0.1806], ["N", 0.1667, 0.8333, 0.1806], ["N", 0.0, 0.0, 0.1806], ["N", 0.1667, 0.3333, 0.1806], ["N", 0.3333, 0.6667, 0.1806], ["N", 0.3333, 0.1667, 0.1806], ["N", 0.5, 0.5, 0.1806], ["N", 0.6667, 0.8333, 0.1806], ["N", 0.5, 0.0, 0.1806], ["N", 0.6667, 0.3333, 0.1806], ["N", 0.8333, 0.6667, 0.1806], ["N", 0.8333, 0.1667, 0.1806], ["Ga", 0.0, 0.5, 0.2226], ["Ga", 0.1667, 0.8333, 0.2226], ["Ga", 0.0, 0.0, 0.2226], ["Ga", 0.1667, 0.3333, 0.2226], ["Ga", 0.3333, 0.6667, 0.2226], ["Ga", 0.3333, 0.1667, 0.2226], ["Ga", 0.5, 0.5, 0.2226], ["Ga", 0.6667, 0.8333, 0.2226], ["Ga", 0.5, 0.0, 0.2226], ["Ga", 0.6667, 0.3333, 0.2226], ["Ga", 0.8333, 0.6667, 0.2226], ["Ga", 0.8333, 0.1667, 0.2226], ["N", 0.1667, 0.6667, 0.2363], ["N", 0.3333, 1.0, 0.2363], ["N", 0.1667, 0.1667, 0.2363], ["N", 0.3333, 0.5, 0.2363], ["N", 0.5, 0.8333, 0.2363], ["N", 0.5, 0.3333, 0.2363], ["N", 0.6667, 0.6667, 0.2363], ["N", 0.8333, 1.0, 0.2363], ["N", 0.6667, 0.1667, 0.2363], ["N", 0.8333, 0.5, 0.2363], ["N", 0.0, 0.8333, 0.2363], ["N", 1.0, 0.3333, 0.2363], ["H", 0.3333, 1.0, 0.2581], ["H", 0.1667, 0.1667, 0.2581], ["H", 0.3333, 0.5, 0.2581], ["H", 0.5, 0.8333, 0.2581], ["H", 0.6667, 0.6667, 0.2581], ["H", 0.6667, 0.1667, 0.2581], ["H", 0.8333, 0.5, 0.2581], ["H", 0.0, 0.8333, 0.2581], ["H", 1.0, 0.3333, 0.2581], ["N", 0.9521, 0.4364, 0.6418], ["O", 0.9518, 0.7244, 0.9278], ["Si", 0.0694, 0.0047, 0.8641], ["Si", 0.6873, 0.7821, 0.7225], ["O", 0.3589, 0.1746, 0.9622], ["O", 0.8413, 0.4976, 0.6915], ["O", 0.4791, 0.1213, 0.6295], ["O", 0.4358, 0.2265, 0.8135], ["Si", 0.2259, 0.6746, 0.894], ["O", 0.7946, 0.1952, 0.7463], ["O", 0.4494, 0.1417, 0.9134], ["O", 0.9397, 0.0576, 0.7894], ["Si", 0.2951, 0.5107, 0.8195], ["O", 0.9861, 0.1596, 0.9146], ["Si", 0.9702, 0.8602, 0.7162], ["O", 0.3023, 0.868, 0.8415], ["O", 0.7323, 0.8701, 0.754], ["O", 0.1683, 0.7879, 0.9576], ["O", 0.06, 0.4076, 0.7279], ["O", 0.0427, 0.1398, 0.8614], ["O", 0.0556, 0.7092, 0.8162], ["O", 0.7433, 0.5862, 0.9675], ["O", 0.6213, 0.2762, 0.7287], ["N", 0.2596, 0.3252, 0.9002], ["O", 0.786, 0.0967, 0.834], ["Si", 0.8199, 0.8941, 0.7843], ["N", 0.2839, 0.4154, 0.6897], ["Si", 0.5118, 0.7091, 0.6594], ["O", 0.9747, 0.9165, 0.8915], ["O", 0.3819, 0.49, 0.7947], ["O", 0.9627, 0.5373, 0.9655], ["Si", 0.5786, 0.3147, 0.7956], ["O", 0.8435, 0.1604, 0.9611], ["N", 0.4856, 0.5289, 0.9551], ["N", 0.3687, 0.7211, 0.6453], ["O", 0.2491, 0.6279, 0.8123], ["N", 0.6703, 0.8516, 0.6472], ["O", 0.5219, 0.0036, 0.7378], ["Si", 0.9301, 0.3497, 0.7543], ["Si", 0.4399, 0.5148, 0.7091], ["N", 0.8015, 0.4084, 0.8761], ["Hf", 0.9752, 0.2073, 0.816], ["N", 0.4707, 0.5459, 0.6446], ["O", 0.9133, 0.8139, 0.7871], ["Hf", 0.3859, 0.2453, 0.8867], ["O", 0.0267, 0.3548, 0.8791], ["Si", 0.4808, 0.2523, 0.7104], ["N", 0.6735, 0.3858, 0.6415], ["Si", 0.649, 0.9412, 0.8284], ["O", 0.7304, 0.7418, 0.9248], ["Si", 0.4064, 0.4059, 0.7697], ["Si", 0.1157, 0.3192, 0.7059], ["O", 0.1634, 0.3596, 0.6379], ["Si", 0.0895, 0.2536, 0.8886], ["O", 0.8847, 0.1601, 0.6346], ["Hf", 0.511, 0.9987, 0.8875], ["O", 0.4183, 0.5811, 0.8442], ["O", 0.3319, 0.6854, 0.9578], ["Si", 0.7468, 0.2068, 0.9395], ["Si", 0.0311, 0.6482, 0.9407], ["O", 0.1419, 0.6384, 0.6825], ["O", 0.2357, 0.0759, 0.8689], ["Si", 0.8348, 0.484, 0.6567], ["N", 0.5648, 0.8615, 0.8621], ["Si", 0.8678, 0.7687, 0.9057], ["Si", 0.2005, 0.1374, 0.7418], ["Si", 0.0042, 0.1773, 0.9487], ["O", 0.9829, 0.9381, 0.6418], ["Hf", 0.3325, 0.9368, 0.7225], ["N", 0.5432, 0.1316, 0.8552], ["O", 0.9815, 0.3309, 0.7852], ["Si", 0.0289, 0.8198, 0.6538], ["Si", 0.3294, 0.8264, 0.9448], ["N", 0.3324, 0.13, 0.7248], ["Hf", 0.4098, 0.0312, 0.8158], ["O", 0.0611, 0.8638, 0.6876], ["O", 0.5345, 0.9507, 0.8086], ["N", 0.4453, 0.9773, 0.9601], ["N", 0.0739, 0.5761, 0.9126], ["O", 0.3858, 0.4835, 0.7417], ["Si", 0.7075, 0.4908, 0.8856], ["N", 0.5704, 0.4207, 0.7708], ["O", 0.118, 0.2052, 0.7265], ["Si", 0.9419, 0.4212, 0.8953], ["O", 0.9966, 0.0402, 0.9625], ["O", 0.5066, 0.1934, 0.6815], ["Si", 0.2596, 0.7642, 0.6625], ["N", 0.1426, 0.335, 0.9584], ["N", 0.8381, 0.8852, 0.7028], ["N", 0.9859, 0.2304, 0.682], ["O", 0.214, 0.9552, 0.7952], ["O", 0.8886, 0.6601, 0.6446], ["O", 0.5823, 0.1788, 0.7799], ["Si", 0.1891, 0.7111, 0.8311], ["Hf", 0.3082, 0.4804, 0.9328], ["Si", 0.471, 0.1386, 0.9484], ["O", 0.9204, 0.7035, 0.7279], ["O", 0.0234, 0.9179, 0.8352], ["N", 0.3524, 0.624, 0.897], ["O", 0.5228, 0.4169, 0.7062], ["Hf", 0.8582, 0.996, 0.6649], ["O", 0.1938, 0.76, 0.7383], ["Hf", 0.0358, 0.601, 0.7192], ["O", 0.1555, 0.6355, 0.8623], ["Si", 0.6565, 0.3074, 0.8518], ["O", 0.1654, 0.3634, 0.8285], ["N", 0.642, 0.2493, 0.9587], ["Si", 0.6492, 0.5873, 0.9416], ["Si", 0.4568, 0.6932, 0.8687], ["N", 0.8891, 0.475, 0.7513], ["O", 0.0773, 0.9702, 0.7401], ["O", 0.8031, 0.6574, 0.8795], ["N", 0.3205, 0.8395, 0.9085], ["Si", 0.3226, 0.3938, 0.6543], ["O", 0.874, 0.3368, 0.9244], ["O", 0.6666, 0.6385, 0.7347], ["Si", 0.6341, 0.1562, 0.7486], ["O", 0.2737, 0.2417, 0.7692], ["O", 0.3556, 0.8916, 0.6844], ["Hf", 0.7294, 0.5013, 0.7364], ["O", 0.6627, 0.0851, 0.9159], ["Si", 0.0547, 0.8521, 0.8062], ["Si", 0.508, 0.2517, 0.6499], ["N", 0.1705, 0.8231, 0.6405], ["O", 0.6431, 0.4743, 0.9179], ["N", 0.3591, 0.2655, 0.6431], ["O", 0.7066, 0.3655, 0.8189], ["N", 0.565, 0.3861, 0.8657], ["N", 0.5337, 0.6919, 0.6981], ["Si", 0.9949, 0.3115, 0.6508], ["O", 0.7086, 0.8512, 0.8111]]}, "structure_after_r2scan": {"lattice_angstrom": [[9.567, 5.524, 0.0], [-9.567, 5.524, 0.0], [0.0, 0.0, 46.674]], "sites_fractional": [["Ga", 0.0004, 0.4953, 0.6021], ["Ga", 0.1748, 0.8323, 0.6003], ["Ga", 0.002, 0.9953, 0.5993], ["Ga", 0.1717, 0.3387, 0.5969], ["Ga", 0.3399, 0.6738, 0.6048], ["Ga", 0.3393, 0.1744, 0.6039], ["Ga", 0.5042, 0.507, 0.6049], ["Ga", 0.6682, 0.84, 0.6048], ["Ga", 0.4994, 0.015, 0.6], ["Ga", 0.6721, 0.3407, 0.6012], ["Ga", 0.8373, 0.6653, 0.6008], ["Ga", 0.8378, 0.1655, 0.5968], ["N", 0.1695, 0.6616, 0.5883], ["N", 0.3281, 0.0029, 0.5857], ["N", 0.167, 0.1657, 0.5882], ["N", 0.3399, 0.5082, 0.5875], ["N", 0.5045, 0.8442, 0.5889], ["N", 0.5041, 0.3416, 0.5875], ["N", 0.6721, 0.6724, 0.59], ["N", 0.8351, 0.9945, 0.5869], ["N", 0.6749, 0.1739, 0.5868], ["N", 0.8401, 0.5041, 0.5869], ["N", 0.0033, 0.8303, 0.5874], ["N", 0.0037, 0.3348, 0.5854], ["Ga", 0.1676, 0.6653, 0.5463], ["Ga", 0.3324, 0.0008, 0.5451], ["Ga", 0.1678, 0.166, 0.5456], ["Ga", 0.336, 0.5031, 0.5459], ["Ga", 0.5005, 0.8346, 0.5467], ["Ga", 0.5001, 0.3348, 0.5463], ["Ga", 0.6666, 0.6669, 0.5469], ["Ga", 0.8325, 0.9975, 0.5452], ["Ga", 0.6669, 0.1678, 0.5451], ["Ga", 0.8342, 0.5002, 0.5454], ["Ga", 0.0006, 0.8321, 0.5454], ["Ga", 0.0007, 0.3347, 0.5444], ["N", 0.0, 0.5, 0.5318], ["N", 0.1667, 0.8333, 0.5318], ["N", 0.0, 0.0, 0.5318], ["N", 0.1667, 0.3333, 0.5318], ["N", 0.3333, 0.6667, 0.5318], ["N", 0.3333, 0.1667, 0.5318], ["N", 0.5, 0.5, 0.5318], ["N", 0.6667, 0.8333, 0.5318], ["N", 0.5, 0.0, 0.5318], ["N", 0.6667, 0.3333, 0.5318], ["N", 0.8333, 0.6667, 0.5318], ["N", 0.8333, 0.1667, 0.5318], ["Ga", 0.0, 0.5, 0.4898], ["Ga", 0.1667, 0.8333, 0.4898], ["Ga", 0.0, 0.0, 0.4898], ["Ga", 0.1667, 0.3333, 0.4898], ["Ga", 0.3333, 0.6667, 0.4898], ["Ga", 0.3333, 0.1667, 0.4898], ["Ga", 0.5, 0.5, 0.4898], ["Ga", 0.6667, 0.8333, 0.4898], ["Ga", 0.5, 0.0, 0.4898], ["Ga", 0.6667, 0.3333, 0.4898], ["Ga", 0.8333, 0.6667, 0.4898], ["Ga", 0.8333, 0.1667, 0.4898], ["N", 0.1667, 0.6667, 0.4761], ["N", 0.3333, 1.0, 0.4761], ["N", 0.1667, 0.1667, 0.4761], ["N", 0.3333, 0.5, 0.4761], ["N", 0.5, 0.8333, 0.4761], ["N", 0.5, 0.3333, 0.4761], ["N", 0.6667, 0.6667, 0.4761], ["N", 0.8333, 1.0, 0.4761], ["N", 0.6667, 0.1667, 0.4761], ["N", 0.8333, 0.5, 0.4761], ["N", 0.0, 0.8333, 0.4761], ["N", 1.0, 0.3333, 0.4761], ["Ga", 0.1667, 0.6667, 0.4342], ["Ga", 0.3333, 1.0, 0.4342], ["Ga", 0.1667, 0.1667, 0.4342], ["Ga", 0.3333, 0.5, 0.4342], ["Ga", 0.5, 0.8333, 0.4342], ["Ga", 0.5, 0.3333, 0.4342], ["Ga", 0.6667, 0.6667, 0.4342], ["Ga", 0.8333, 1.0, 0.4342], ["Ga", 0.6667, 0.1667, 0.4342], ["Ga", 0.8333, 0.5, 0.4342], ["Ga", 0.0, 0.8333, 0.4342], ["Ga", 1.0, 0.3333, 0.4342], ["N", 0.0, 0.5, 0.4205], ["N", 0.1667, 0.8333, 0.4205], ["N", 0.0, 0.0, 0.4205], ["N", 0.1667, 0.3333, 0.4205], ["N", 0.3333, 0.6667, 0.4205], ["N", 0.3333, 0.1667, 0.4205], ["N", 0.5, 0.5, 0.4205], ["N", 0.6667, 0.8333, 0.4205], ["N", 0.5, 0.0, 0.4205], ["N", 0.6667, 0.3333, 0.4205], ["N", 0.8333, 0.6667, 0.4205], ["N", 0.8333, 0.1667, 0.4205], ["Ga", 0.0, 0.5, 0.3786], ["Ga", 0.1667, 0.8333, 0.3786], ["Ga", 0.0, 0.0, 0.3786], ["Ga", 0.1667, 0.3333, 0.3786], ["Ga", 0.3333, 0.6667, 0.3786], ["Ga", 0.3333, 0.1667, 0.3786], ["Ga", 0.5, 0.5, 0.3786], ["Ga", 0.6667, 0.8333, 0.3786], ["Ga", 0.5, 0.0, 0.3786], ["Ga", 0.6667, 0.3333, 0.3786], ["Ga", 0.8333, 0.6667, 0.3786], ["Ga", 0.8333, 0.1667, 0.3786], ["N", 0.1667, 0.6667, 0.3648], ["N", 0.3333, 1.0, 0.3648], ["N", 0.1667, 0.1667, 0.3648], ["N", 0.3333, 0.5, 0.3648], ["N", 0.5, 0.8333, 0.3648], ["N", 0.5, 0.3333, 0.3648], ["N", 0.6667, 0.6667, 0.3648], ["N", 0.8333, 1.0, 0.3648], ["N", 0.6667, 0.1667, 0.3648], ["N", 0.8333, 0.5, 0.3648], ["N", 0.0, 0.8333, 0.3648], ["N", 1.0, 0.3333, 0.3648], ["H", 0.3333, 1.0, 0.343], ["H", 0.1667, 0.1667, 0.343], ["H", 0.3333, 0.5, 0.343], ["H", 0.5, 0.8333, 0.343], ["H", 0.6667, 0.6667, 0.343], ["H", 0.6667, 0.1667, 0.343], ["H", 0.8333, 0.5, 0.343], ["H", 0.0, 0.8333, 0.343], ["H", 1.0, 0.3333, 0.343], ["Ga", 0.9949, 0.4996, 0.0019], ["Ga", 0.1645, 0.8282, 0.9997], ["Ga", 0.0014, 0.0022, 0.9998], ["Ga", 0.1645, 0.3346, 0.9983], ["Ga", 0.3309, 0.6643, 0.9987], ["Ga", 0.333, 0.1686, 0.0004], ["Ga", 0.4974, 0.5005, 0.9958], ["Ga", 0.6648, 0.8326, 0.0074], ["Ga", 0.4936, 0.9974, 0.9994], ["Ga", 0.6664, 0.3305, 0.996], ["Ga", 0.8232, 0.6538, 0.0012], ["Ga", 0.8293, 0.1653, 0.0022], ["N", 0.1673, 0.6656, 0.014], ["N", 0.3258, 0.9964, 0.0142], ["N", 0.1669, 0.1687, 0.0139], ["N", 0.3319, 0.5002, 0.0125], ["N", 0.4961, 0.8315, 0.0134], ["N", 0.5033, 0.3379, 0.0122], ["N", 0.6607, 0.665, 0.0146], ["N", 0.8328, 0.9995, 0.0146], ["N", 0.6614, 0.1606, 0.0141], ["N", 0.8256, 0.491, 0.0155], ["N", 0.9952, 0.8284, 0.0112], ["N", 0.9969, 0.3325, 0.014], ["Ga", 0.1671, 0.6666, 0.0557], ["Ga", 0.332, 0.9999, 0.0556], ["Ga", 0.1679, 0.1681, 0.0553], ["Ga", 0.3336, 0.4997, 0.0545], ["Ga", 0.4974, 0.8333, 0.0561], ["Ga", 0.502, 0.335, 0.0542], ["Ga", 0.665, 0.664, 0.0563], ["Ga", 0.8348, 0.0015, 0.0567], ["Ga", 0.6656, 0.1668, 0.0554], ["Ga", 0.8312, 0.4971, 0.0561], ["Ga", 0.9998, 0.8326, 0.0548], ["Ga", 0.0006, 0.3339, 0.0556], ["N", 0.0, 0.5, 0.0694], ["N", 0.1667, 0.8333, 0.0694], ["N", 0.0, 0.0, 0.0694], ["N", 0.1667, 0.3333, 0.0694], ["N", 0.3333, 0.6667, 0.0694], ["N", 0.3333, 0.1667, 0.0694], ["N", 0.5, 0.5, 0.0694], ["N", 0.6667, 0.8333, 0.0694], ["N", 0.5, 0.0, 0.0694], ["N", 0.6667, 0.3333, 0.0694], ["N", 0.8333, 0.6667, 0.0694], ["N", 0.8333, 0.1667, 0.0694], ["Ga", 0.0, 0.5, 0.1113], ["Ga", 0.1667, 0.8333, 0.1113], ["Ga", 0.0, 0.0, 0.1113], ["Ga", 0.1667, 0.3333, 0.1113], ["Ga", 0.3333, 0.6667, 0.1113], ["Ga", 0.3333, 0.1667, 0.1113], ["Ga", 0.5, 0.5, 0.1113], ["Ga", 0.6667, 0.8333, 0.1113], ["Ga", 0.5, 0.0, 0.1113], ["Ga", 0.6667, 0.3333, 0.1113], ["Ga", 0.8333, 0.6667, 0.1113], ["Ga", 0.8333, 0.1667, 0.1113], ["N", 0.1667, 0.6667, 0.125], ["N", 0.3333, 1.0, 0.125], ["N", 0.1667, 0.1667, 0.125], ["N", 0.3333, 0.5, 0.125], ["N", 0.5, 0.8333, 0.125], ["N", 0.5, 0.3333, 0.125], ["N", 0.6667, 0.6667, 0.125], ["N", 0.8333, 1.0, 0.125], ["N", 0.6667, 0.1667, 0.125], ["N", 0.8333, 0.5, 0.125], ["N", 0.0, 0.8333, 0.125], ["N", 1.0, 0.3333, 0.125], ["Ga", 0.1667, 0.6667, 0.1669], ["Ga", 0.3333, 1.0, 0.1669], ["Ga", 0.1667, 0.1667, 0.1669], ["Ga", 0.3333, 0.5, 0.1669], ["Ga", 0.5, 0.8333, 0.1669], ["Ga", 0.5, 0.3333, 0.1669], ["Ga", 0.6667, 0.6667, 0.1669], ["Ga", 0.8333, 1.0, 0.1669], ["Ga", 0.6667, 0.1667, 0.1669], ["Ga", 0.8333, 0.5, 0.1669], ["Ga", 0.0, 0.8333, 0.1669], ["Ga", 1.0, 0.3333, 0.1669], ["N", 0.0, 0.5, 0.1806], ["N", 0.1667, 0.8333, 0.1806], ["N", 0.0, 0.0, 0.1806], ["N", 0.1667, 0.3333, 0.1806], ["N", 0.3333, 0.6667, 0.1806], ["N", 0.3333, 0.1667, 0.1806], ["N", 0.5, 0.5, 0.1806], ["N", 0.6667, 0.8333, 0.1806], ["N", 0.5, 0.0, 0.1806], ["N", 0.6667, 0.3333, 0.1806], ["N", 0.8333, 0.6667, 0.1806], ["N", 0.8333, 0.1667, 0.1806], ["Ga", 0.0, 0.5, 0.2226], ["Ga", 0.1667, 0.8333, 0.2226], ["Ga", 0.0, 0.0, 0.2226], ["Ga", 0.1667, 0.3333, 0.2226], ["Ga", 0.3333, 0.6667, 0.2226], ["Ga", 0.3333, 0.1667, 0.2226], ["Ga", 0.5, 0.5, 0.2226], ["Ga", 0.6667, 0.8333, 0.2226], ["Ga", 0.5, 0.0, 0.2226], ["Ga", 0.6667, 0.3333, 0.2226], ["Ga", 0.8333, 0.6667, 0.2226], ["Ga", 0.8333, 0.1667, 0.2226], ["N", 0.1667, 0.6667, 0.2363], ["N", 0.3333, 1.0, 0.2363], ["N", 0.1667, 0.1667, 0.2363], ["N", 0.3333, 0.5, 0.2363], ["N", 0.5, 0.8333, 0.2363], ["N", 0.5, 0.3333, 0.2363], ["N", 0.6667, 0.6667, 0.2363], ["N", 0.8333, 1.0, 0.2363], ["N", 0.6667, 0.1667, 0.2363], ["N", 0.8333, 0.5, 0.2363], ["N", 0.0, 0.8333, 0.2363], ["N", 1.0, 0.3333, 0.2363], ["H", 0.3333, 1.0, 0.2581], ["H", 0.1667, 0.1667, 0.2581], ["H", 0.3333, 0.5, 0.2581], ["H", 0.5, 0.8333, 0.2581], ["H", 0.6667, 0.6667, 0.2581], ["H", 0.6667, 0.1667, 0.2581], ["H", 0.8333, 0.5, 0.2581], ["H", 0.0, 0.8333, 0.2581], ["H", 1.0, 0.3333, 0.2581], ["N", 0.9519, 0.4324, 0.6418], ["O", 0.9497, 0.7123, 0.9268], ["Si", 0.072, 0.0003, 0.8645], ["Si", 0.689, 0.7766, 0.7224], ["O", 0.3606, 0.1744, 0.9619], ["O", 0.8408, 0.4931, 0.6916], ["O", 0.4816, 0.1166, 0.6298], ["O", 0.4387, 0.2213, 0.8131], ["Si", 0.2309, 0.6729, 0.894], ["O", 0.7994, 0.1896, 0.7457], ["O", 0.4513, 0.1395, 0.9132], ["O", 0.9451, 0.0526, 0.7892], ["Si", 0.3002, 0.5068, 0.8196], ["O", 0.9865, 0.1572, 0.9144], ["Si", 0.9721, 0.8557, 0.7164], ["O", 0.3081, 0.8645, 0.8417], ["O", 0.7371, 0.8614, 0.7542], ["O", 0.1681, 0.7855, 0.9573], ["O", 0.0641, 0.403, 0.7282], ["O", 0.0444, 0.1345, 0.8614], ["O", 0.0602, 0.7047, 0.8164], ["O", 0.7399, 0.5761, 0.9676], ["O", 0.6256, 0.2709, 0.7284], ["N", 0.2613, 0.3214, 0.8999], ["O", 0.7911, 0.0944, 0.8334], ["Si", 0.8245, 0.8884, 0.7848], ["N", 0.2867, 0.4132, 0.6897], ["Si", 0.5122, 0.706, 0.6594], ["O", 0.9792, 0.9129, 0.8921], ["O", 0.3868, 0.4871, 0.7946], ["O", 0.9645, 0.5336, 0.9655], ["Si", 0.5815, 0.3103, 0.7953], ["O", 0.8456, 0.1613, 0.9609], ["N", 0.4857, 0.5286, 0.9549], ["N", 0.3696, 0.7196, 0.6451], ["O", 0.2535, 0.6236, 0.8127], ["N", 0.6715, 0.8478, 0.6467], ["O", 0.5279, 0.9993, 0.7374], ["Si", 0.9334, 0.3448, 0.7543], ["Si", 0.4441, 0.5116, 0.7093], ["N", 0.8051, 0.4102, 0.8758], ["Hf", 0.9804, 0.2023, 0.8158], ["N", 0.4706, 0.5427, 0.6442], ["O", 0.9174, 0.8084, 0.7875], ["Hf", 0.3882, 0.2425, 0.8862], ["O", 0.0275, 0.3506, 0.8787], ["Si", 0.4837, 0.2468, 0.7107], ["N", 0.6738, 0.383, 0.6414], ["Si", 0.6537, 0.9384, 0.8282], ["O", 0.735, 0.7407, 0.9259], ["Si", 0.4091, 0.4016, 0.7696], ["Si", 0.1193, 0.3157, 0.7062], ["O", 0.1646, 0.3559, 0.6379], ["Si", 0.0906, 0.2498, 0.8883], ["O", 0.8874, 0.1571, 0.6347], ["Hf", 0.5148, 0.997, 0.8871], ["O", 0.4246, 0.5794, 0.8442], ["O", 0.3331, 0.6853, 0.958], ["Si", 0.7485, 0.2062, 0.9391], ["Si", 0.0337, 0.6429, 0.9405], ["O", 0.141, 0.6357, 0.6822], ["O", 0.2386, 0.0715, 0.8691], ["Si", 0.835, 0.48, 0.657], ["N", 0.5706, 0.8606, 0.8621], ["Si", 0.8688, 0.765, 0.9058], ["Si", 0.2036, 0.1324, 0.742], ["Si", 0.0053, 0.1766, 0.9484], ["O", 0.9825, 0.9345, 0.6419], ["Hf", 0.3361, 0.9313, 0.7233], ["N", 0.5477, 0.1294, 0.8551], ["O", 0.9851, 0.3252, 0.7851], ["Si", 0.0298, 0.8172, 0.654], ["Si", 0.3306, 0.8257, 0.9445], ["N", 0.3355, 0.124, 0.7251], ["Hf", 0.4147, 0.0274, 0.8158], ["O", 0.0618, 0.8596, 0.6877], ["O", 0.539, 0.947, 0.8083], ["N", 0.4454, 0.9765, 0.9601], ["N", 0.0799, 0.5715, 0.9129], ["O", 0.3876, 0.4788, 0.7417], ["Si", 0.7076, 0.4897, 0.885], ["N", 0.5716, 0.4141, 0.7702], ["O", 0.122, 0.1989, 0.7258], ["Si", 0.945, 0.4201, 0.8948], ["O", 0.9967, 0.039, 0.9622], ["O", 0.5098, 0.1889, 0.6816], ["Si", 0.2602, 0.7622, 0.6627], ["N", 0.1439, 0.3344, 0.9581], ["N", 0.8396, 0.8793, 0.7025], ["N", 0.9891, 0.228, 0.6822], ["O", 0.2174, 0.9504, 0.7953], ["O", 0.89, 0.6571, 0.6445], ["O", 0.5883, 0.1754, 0.7797], ["Si", 0.194, 0.7074, 0.8314], ["Hf", 0.3091, 0.4782, 0.932], ["Si", 0.4721, 0.1374, 0.9481], ["O", 0.9226, 0.6988, 0.728], ["O", 0.0264, 0.9121, 0.8357], ["N", 0.3574, 0.6226, 0.8968], ["O", 0.5221, 0.4094, 0.7057], ["Hf", 0.8572, 0.9917, 0.6654], ["O", 0.1978, 0.7543, 0.7387], ["Hf", 0.0394, 0.5978, 0.7197], ["O", 0.1577, 0.6324, 0.8626], ["Si", 0.6592, 0.306, 0.8516], ["O", 0.1714, 0.3589, 0.8288], ["N", 0.6434, 0.2484, 0.9583], ["Si", 0.649, 0.5837, 0.9416], ["Si", 0.463, 0.692, 0.8685], ["N", 0.8912, 0.4693, 0.7511], ["O", 0.0803, 0.965, 0.7402], ["O", 0.7989, 0.6571, 0.8792], ["N", 0.3232, 0.8376, 0.9084], ["Si", 0.3241, 0.3899, 0.6545], ["O", 0.8747, 0.3359, 0.9238], ["O", 0.6645, 0.6294, 0.733], ["Si", 0.6392, 0.1519, 0.7484], ["O", 0.275, 0.238, 0.7692], ["O", 0.3568, 0.888, 0.6849], ["Hf", 0.7323, 0.4956, 0.736], ["O", 0.6647, 0.0826, 0.9159], ["Si", 0.0585, 0.8471, 0.8066], ["Si", 0.5091, 0.2466, 0.6501], ["N", 0.1725, 0.8227, 0.6406], ["O", 0.6394, 0.4727, 0.9172], ["N", 0.3603, 0.2612, 0.643], ["O", 0.7095, 0.3624, 0.8187], ["N", 0.5671, 0.3835, 0.8651], ["N", 0.5352, 0.6886, 0.6978], ["Si", 0.9962, 0.3082, 0.6513], ["O", 0.7129, 0.8472, 0.8113]]}, "definitions": "The barrier for holes is the channel's valence edge less the insulator's, and that for electrons is the insulator's conduction edge less the channel's. By our own rule, the glass's valence edge passes over one filled level for every 20 anions, which in oxides usually puts it 0.2 to 0.7 eV under the highest, and with nitrogen can put it further. Its conduction edge passes over up to as many empty levels that are spread over fewer than ten atoms.", "run_times": ["r²SCAN and HSE06 on the channel's crystal (4 atoms): 11 s on 16 vCPUs (Intel Xeon).", "melt, quench and vibrations of the glass with PET-MAD, 6 runs (115 atoms): 1,674 to 1,772 s each on 4 vCPUs (AMD EPYC).", "r²SCAN relaxation of the glass in the DFT code, 6 runs (115 atoms): 163 to 928 s each on 16 vCPUs (AMD EPYC, Intel Xeon).", "levels of the glass in the DFT code, once with HSE06 and twice with dielectric-dependent PBE0, 6 runs (115 atoms): 235 to 730 s each on 16 vCPUs (AMD EPYC, Intel Xeon).", "melt and quench of the insulator on the channel with PET-MAD, 10 runs (299 atoms): 1,340 to 2,861 s each on 16 vCPUs (AMD EPYC).", "r²SCAN relaxation of the stack in the DFT code, 10 runs (389 atoms): 364 to 1,131 s each on 16 vCPUs (AMD EPYC, Intel Xeon)."]}